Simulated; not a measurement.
{"formula": "BaUSi2O8", "space_group": "Cmcm", "property": "Seebeck coefficient against doping and temperature", "of": {"carriers": "electrons"}, "method": {"name": "Boltzmann equation at a constant relaxation time, on r²SCAN's bands with spin–orbit coupling", "program": "The DFT code and BoltzTraP2 26.3.1", "known_error": "In our only tests with gaps over 1 eV in r²SCAN, on three oxides and TiCoSb, whose gaps reach 2.2 eV, it fell short of all 14 measured coefficients, typically by a third. Our checks add no k-points between the lines that a note describes, so a value can occasionally be off by several times what they show, above all where many bands cross near an edge, as in a supercell."}, "notes": ["Each mass is that of one parabolic band with as many electrons and the same conductivity or Seebeck coefficient.", "The values without an axis are for grains of all orientations side by side.", "While one sign of carrier conducts, the coefficient depends on how the relaxation time changes with energy, and not on its length. The second set of values has scattering in proportion to the density of states, which in doped crystals missed measurements by more, nearly always falling short, and sometimes had the wrong sign.", "Doping only moves the Fermi level in the static crystal's bands, which is crude at 10²¹ per cm³. Phonon drag and polarons are left out, and whether the crystal can be so doped or so heated isn't calculated.", "The remaining notes are on the crystal's structure and ground state.", "Where empty 5f levels set the gap, that in r²SCAN can be far narrower than a hybrid functional's, and we haven't tested it against measurement.", "With spin–orbit coupling a gap in r²SCAN is usually too narrow, so it needn't be nearer the real one than the gap without."], "caution": "Some of these results are doubtful; see the notes after them.", "values": {"net_doping_per_cm3": [1e+18, 1e+19, 1e+20, 1e+21], "seebeck_coefficient_microvolt_per_K": {"300 K": [-792, -594, -395, -189], "600 K": [-832, -634, -435, -236], "900 K": [-908, -709, -511, -318]}, "seebeck_coefficient_with_scattering_by_density_of_states_microvolt_per_K": {"300 K": [-784, -585, -386, -181], "600 K": [-879, -681, -483, -291], "900 K": [-986, -788, -591, -399]}, "seebeck_coefficient_by_axis_microvolt_per_K": {"a": {"300 K": [-807, -608, -410, -205], "600 K": [-931, -733, -535, -346], "900 K": [-1027, -829, -631, -436]}, "b": {"300 K": [null, null, null, null], "600 K": [null, null, null, null], "900 K": [null, null, null, null]}, "c": {"300 K": [-790, -592, -393, -187], "600 K": [-800, -602, -403, -198], "900 K": [-812, -614, -415, -212]}}, "conductivity_over_relaxation_time_1e18_per_ohm_m_s": {"300 K": [5.6e-05, 0.00056, 0.0056, 0.05], "600 K": [2.9e-05, 0.00029, 0.0029, 0.026], "900 K": [2.6e-05, 0.00026, 0.0026, 0.025]}, "conductivity_over_relaxation_time_by_axis_1e18_per_ohm_m_s": {"a": {"300 K": [3.1e-05, 0.00031, 0.003, 0.028], "600 K": [2.2e-05, 0.00022, 0.0022, 0.021], "900 K": [3.4e-05, 0.00034, 0.0034, 0.035]}, "b": {"300 K": [null, null, null, null], "600 K": [null, null, null, null], "900 K": [null, null, null, null]}, "c": {"300 K": [0.00012, 0.0012, 0.012, 0.11], "600 K": [5.9e-05, 0.00059, 0.0058, 0.053], "900 K": [3.9e-05, 0.00039, 0.0039, 0.035]}}, "fermi_level_above_the_conduction_band_bottom_eV": {"300 K": [-0.22, -0.16, -0.1, -0.04], "600 K": [-0.46, -0.34, -0.22, -0.1], "900 K": [-0.71, -0.53, -0.35, -0.16]}, "conductivity_mass_in_electron_masses": {"300 K": [500, 500, 510, 560], "600 K": [980, 980, 990, 1100], "900 K": [1100, 1100, 1100, 1100]}, "seebeck_mass_in_electron_masses": {"300 K": [10, 10, 10, 8.8], "600 K": [6.9, 6.9, 6.9, 6.5], "900 K": [8.2, 8.2, 8.3, 8.5]}, "highest_power_factor_over_relaxation_time_1e10_W_per_m_K2_s": {"300 K": 0.18, "600 K": 0.15, "900 K": 0.25}, "doping_at_that_power_factor_per_cm3": {"300 K": 8e+20, "600 K": 1e+21, "900 K": 1e+21}, "seebeck_coefficient_at_that_power_factor_microvolt_per_K": {"300 K": -207, "600 K": -236, "900 K": -318}, "gap_of_these_bands_eV": 2.48}, "structure": {"cell": {"a": 5.693, "b": 16.42, "c": 7.656}, "sites": [["Ba", "4c", 0, 0.2901, 0.25], ["U", "4c", 0, 0.6216, 0.25], ["Si", "8f", 0, 0.0957, 0.5409], ["O", "4a", 0, 0, 0], ["O", "4c", 0, 0.5115, 0.25], ["O", "4c", 0, 0.733, 0.25], ["O", "4c", 0, 0.8935, 0.25], ["O", "16h", 0.2307, 0.1405, 0.0365]], "relaxed_in": "r²SCAN", "starting_structure": "a calculated one from the Materials Project"}, "ground_state": {"method": "r²SCAN", "program": "dft", "energy_above_hull_meV_per_atom": 6, "magnetic_order": "none"}, "notes_on_the_results": {"notes": ["Those differ slightly, which adds to the error of any difference between the runs, and can by itself fail a check.", "The electrons are so heavy that they may hop rather than move in bands, which the calculation assumes.", "The bands have a gap of 2.48 eV, against a gap of 2.73 eV without spin–orbit coupling. r²SCAN puts empty f bands too low and filled ones too high, so these results would be unreliable if the narrow f bands of U lay near a band edge, which this calculation doesn't tell.", "Within 0.3 eV of their bottom, the conduction bands have minima at Γ (one valley), at the zone-boundary point k = (0.5, 0.5, 0.5) (one valley, 0.02 eV higher) and at the zone-boundary point k = (0.5, 0.5, 0) (one valley, shared by 2 bands, 0.26 eV higher). Here k is in the reciprocal axes of the conventional cell. Valleys with a barrier of under 15 meV between them count as one. Where two bands cross, the interpolation can make the crossing look like a valley.", "The electrons are so heavy that their band is probably the f band of U, so these values are unreliable.", "The sums count the calculated bands' states within 1.2 eV of the band edges, with BoltzTraP2's limit on the Fermi function's argument (fd._FD_XMAX) set to 60. For the second set, our script finds the mean squared velocity at each energy in bins of 0.005 meV, on up to eight randomly shifted k-meshes.", "BoltzTraP2 interpolated the bands from 123 k-points that symmetry leaves distinct, and misses further points near the edges by about 1 meV. The crystal's lattice planes lie up to 8.2 Å apart, so each k-point near a band edge was put on a line of 16 across the zone, at right angles to those planes. As a check, the sums were repeated with lines of half as many, and with a Fourier series that is smoother from one line to the next, each time with other random shifts. That changes the given tables of Seebeck coefficients and conductivities by 1% or less, with a coefficient's size taken as at least 86 μV/K and at most 500. Any that it changes by over 5%, or doesn't give, is null, as is an axis's coefficient wherever its conductivity is. So is any mass or power factor that rests on one, or itself changes by over 10%, or whose best doping isn't settled.", "The highest power factor is sought among the dopings of 10¹⁷ to 10²¹ per cm³ that give the coefficient the carriers' own sign, and leave the Fermi level within 0.5 eV of the gap. At 600 and 900 K it is still rising at one of those limits."]}, "run_times": {"this_property": ["r²SCAN+SOC single point with band energies, 2 runs (24 atoms, 24 k-points): 29 s (bands at 28 k-points) and 42 s (bands at 49 k-points) on 16 vCPUs (AMD EPYC).", "r²SCAN+SOC single point with band energies (24 atoms, 24 k-points, bands at 92 k-points): 9.9 min on 16 vCPUs (Intel Xeon).", "BoltzTraP2, band interpolation and Boltzmann transport, 3 runs (24 atoms, 18 bands): from 17 s to 18 s (both of those: 123 irreducible k-points) on 4 vCPUs (AMD EPYC), summing to 52 s.", "BoltzTraP2, band interpolation and search for valleys (24 atoms, 18 bands, 37 irreducible k-points): 2 s on 4 vCPUs (AMD EPYC).", "Together these used 3.0 vCPU-hours."]}}